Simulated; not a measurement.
{"formula": "Bi2CuO4", "space_group": "P4/ncc", "property": "a calculation that gave no result", "of": {"calculation": "a search for hops in a learned potential", "settings": {"ion": "O", "by": "interstitial"}}, "method": {"name": "a search for hops in a learned potential, for the crystal as relaxed in r²SCAN", "program": "UPET 0.3.1, and the DFT code"}, "notes": ["The remaining notes are on the crystal's structure and ground state.", "r²SCAN can choose the wrong magnetic order, or give one to a crystal that really has none."], "caution": "The crystal's structure or ground state is in some doubt; see the notes after the results.", "structure": {"origin_choice": 2, "cell": {"a": 8.497, "c": 5.849}, "sites": [["Bi", "8f", 0.0815, 0.9185, 0.25], ["Cu", "4c", 0.25, 0.25, 0.0772], ["O", "16g", 0.0488, 0.1439, 0.0895]], "relaxed_in": "r²SCAN", "starting_structure": "a measured one from the Crystallography Open Database"}, "ground_state": {"method": "r²SCAN", "program": "dft", "energy_above_hull_meV_per_atom": 0, "magnetic_order": "antiferromagnetic"}, "notes_on_the_results": {"notes": ["No barrier is given for interstitial O in all three directions, since the search in the learned potential failed to reach the saddle of a hop that may decide the barrier. So DFT had no sound path to calculate. The search ran in the learned potential PET-OMat, in a supercell of 56 atoms that repeats every 10.3 Å, with the crystal's lattice held. The interstitial and its saddles were then relaxed again in a cell of 224 atoms (16.8 Å), whose energies are given. The potential has no notion of charge. The interstitial can rest in several forms. Form A is at (0.25, 0.75, 0.00), with 4 Bi at 2.36 Å and 4 O at 2.79 Å. Form B, which is 1.40 eV higher, is a pair of O atoms 2.63 Å apart that share one O site. Form C, which is 1.52 eV higher, is at (0.19, 0.60, 0.12), with 1 O at 1.47 Å. Form D, which is 1.68 eV higher, is at (0.13, 0.54, 0.19), with 1 O at 1.47 Å. Energies are counted from the interstitial's lowest form. The interstitial's lowest hops are one from form A to form A, of 2.92 Å along c, with its saddle at 0.89 eV; one from form A to form B, in which 2 atoms move together, by 2.44 and 1.25 Å, at 1.40 eV; one from form B to form B, in which 3 atoms move, but not in step, by 2.97, 1.25 and 1.25 Å, at 1.41 eV; one from form B to form B, in which 3 atoms move, but not in step, by 1.25, 1.25 and 1.15 Å, at 1.41 eV; one from form B to form B, in which 3 atoms move, but not in step, by 3.41, 1.25 and 1.25 Å, at 1.48 eV in the smaller cell. A saddle that is given only for the smaller cell couldn't be followed into the larger. Of 71 candidate hops, 22 were followed to a saddle. The search dropped 10 of the 71 beforehand, for lying over about 5 eV halfway or for sliding to another resting place. As the potential relaxes them, without DFT, the hops that it followed to a saddle cross the crystal in all three directions at 1.82 eV, which is at best an upper limit. That figure doesn't count as a value. Halfway along, and roughly relaxed by the potential in the smaller cell, one hop whose saddle wasn't reached lies at 1.53 eV. The search broke down there, so that is no result. Every barrier, place, length and energy here, but the perfect crystal's, comes from structures that the learned potential relaxed and DFT didn't. Fixed settings of the search for hops, unless a run says otherwise: BFGS relaxes the defect's forms to 0.015 eV/Å or for 150 steps, whichever comes first. Each hop is first relaxed halfway along, in up to 5 of the roomiest ways past the atoms in between. Only hops that may bear on a barrier, and a few more, get a band, by one of those ways. Another way gets one only if its middle lies below that band's top, so a lower way can be missed. A band starts with 5 to 9 images between its ends, and has springs of 1 eV/Å² and the improved tangent. FIRE moves it to 0.3 eV/Å or for 25 steps, and then, with its top image climbing and looser limits for the others, to 0.04 eV/Å or for 80 steps. A band that passes a resting place is split there. A top image that hasn't settled is then moved on its own, by BFGS. A hop is given up if its ends relax to other places, if over 0.12 eV/Å is left on its top image, or if an atom jumps over 2.2 Å between images. In a larger cell BFGS relaxes each form and saddle to 0.01 eV/Å or for 110 steps, with a saddle kept from moving along its unstable mode, or along its band if none is found. It counts as lost there if its fastest atom's distance to one of its 4 nearest neighbours changes by over 0.3 Å. Any band still running 120 minutes into the search is stopped, and so is any relaxation at 180 minutes. Fixed settings of the denser bands in PET-OMat: up to 12 hops that still have no saddle, and may decide the easiest path or the barrier that was asked for, get such bands from two starts, and keep the lower. Those have 7 to 35 images between their ends, whatever number the run has set, and springs of 5 eV/Å². FIRE moves them whole for up to 250 steps, and only then do their top images climb, by BFGS. They are given up 220 minutes into the search, and in this potential the search's other two limits on time are 180 minutes longer than usual. In the supercell the potential has 0.80 eV for the saddle that limits its own easiest path, and on the same structures, with no atom moved, a second potential, MACE-MPA-0, has 0.75 eV.", "The remaining notes are on the crystal's structure and ground state.", "Without a U, the gap in r²SCAN of a compound with moments on an open d shell can be several times too narrow."]}, "run_times": {"this_calculation": ["The learned potential PET-OMat, relaxations and nudged elastic bands for an interstitial's hops, then single points of the smaller cell in MACE-MPA-0 (57 atoms, at least 22 paths, minima and saddles relaxed again with 225 atoms): 4.3 h on 16 vCPUs (AMD EPYC)."]}}